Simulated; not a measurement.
{"material": "TiNi on SiGe(001)", "family": "metallic compounds on silicon and germanium", "design": {"semiconductor": "SiGe", "face": "(001)", "contact": "TiNi"}, "name": "TiNi on SiGe(001)", "semiconductor": "SiGe", "semiconductor_face": "(001)", "contact": "TiNi", "contact_structure": "relaxed from COD 9010010", "contact_space_group": "P2_1/m", "spin": "none, so any magnetic order is left out", "terminating_element": null, "segregated_element": null, "method": "Periodic cells of alternating semiconductor and contact, each with two interfaces and its own orientation of the contact, which takes the strain. The learned potential PET-MAD chose each cell's endings and arrangement. Our DFT code then relaxed all but the semiconductor's middle in r²SCAN (PAW, 480 eV). A barrier joins r²SCAN's Fermi level to the bulk's HSE06 band edges through the electrostatic potential in that middle, with spin–orbit coupling in the valence edge. It and the interface energy are means of the cell's two interfaces. The interface energy is against the bulk semiconductor and the strained contact, whose strain energy is the learned potential's, at the chemical potentials given, which are in the middle of any range that is left free, and against the pure element for any added atoms. That with no reservoir has each cell at the potentials that favour it least, of those that the two crystals allow. A relaxation has settled once its forces are under 0.12 eV/Å and the next step promises under 0.03 eV, or once they are under 0.35 eV/Å and two steps have gained under 0.03 eV.", "check_against_measurements": {"summary": "This method failed its comparison with measurements on such contacts. Against published barriers of 12 compound contacts on Si and Ge, half of them sputtered nitrides and most with one reading, it was 0.30 eV off (root mean square). The difference between two contacts was 0.36 eV off, which is worse than the 0.26 eV of predicting none, and had the right sign in only 7 of 18 pairs that differ by 0.2 eV or more. Three of the nitrides, including the worst miss, had an amorphous layer at the interface, which the calculation lacks, but it fails without them too. SiGe and interface energies are unchecked. So these values are this method's, and aren't known to be a real contact's.", "properties": {}}, "notes": ["every interface is clean and at 0 K; the search lets the outer 3 to 4 Å of each crystal mix, which for a reactive metal can take up most or all of the contact, as that may be only 11 Å thick", "the search is short and can miss the lowest arrangement, and the barriers have no image lowering or band bending", "the k-mesh is shifted to leave out the zone's centre, so states at a band's very edge aren't sampled; a negative barrier means that the Fermi level lies in the band, and its size is rough", "VASP supplied the band edges' small steps from the k-mesh to the true extrema, and the spin–orbit shift", "SiGe is an ordered crystal, which stands for the alloy with equal parts"], "caution": "Some of these results are doubtful; see the notes after them.", "electron_barrier_eV": 0.49, "hole_barrier_eV": 0.55, "hse06_band_gap_eV": 1.03, "interface_energy_J_per_m2": -0.27, "interface_energy_with_no_reservoir_J_per_m2": -0.2, "values_are": "means over the cells", "cells_without_a_result": 0, "barrier_standard_error_eV": 0.09, "barrier_standard_error_is": "from the difference between a cell's two interfaces", "chemical_potentials_against_the_elements_eV": {"Si": 0.01, "Ge": 0.01, "Ti": -0.41, "Ni": -0.41}, "cells": [{"contact_face": "(001)", "contact_strains_percent": [4.6, -4.6], "area_angstrom2": 46.1, "formula": "Ge27Ni24Si29Ti25", "electron_barrier_eV": 0.53, "hole_barrier_eV": 0.5, "interface_energy_J_per_m2": -0.32, "depth_of_the_deepest_atom_whose_bonding_differs_from_the_bulks_angstrom": 4.2, "k_mesh": [6, 4, 1], "largest_force_eV_per_angstrom": 0.076, "relaxation_settled": true, "thickest_mixed_layer_angstrom": 3.7, "contact_atoms": 49, "contact_atoms_over_3.6_angstrom_from_the_semiconductors": 18, "structure_from_the_learned_potential": {"lattice_angstrom": [[3.921, 3.921, 0.0], [-7.841, 3.921, 0.0], [-1.201, 0.356, 38.663]], "species": ["Ti", "Ti", "Ti", "Ti", "Ni", "Ni", "Ni", "Ni", "Ni", "Ni", "Si", "Si", "Ni", "Ni", "Ti", "Ti", "Ge", "Ge", "Ge", "Ti", "Ti", "Si", "Si", "Si", "Ge", "Ge", "Ge", "Si", "Si", "Si", "Ge", "Ge", "Ge", "Si", "Si", "Si", "Ge", "Ge", "Ge", "Si", "Si", "Si", "Ge", "Ge", "Ge", "Si", "Si", "Si", "Ge", "Ge", "Ge", "Si", "Si", "Si", "Ge", "Ge", "Ge", "Si", "Si", "Si", "Ge", "Ge", "Ge", "Si", "Si", "Si", "Ti", "Ge", "Ge", "Ti", "Ti", "Ge", "Si", "Ti", "Ti", "Si", "Ni", "Si", "Ni", "Ni", "Ni", "Ni", "Ni", "Ni", "Ni", "Ti", "Ti", "Ti", "Ti", "Ti", "Ti", "Ti", "Ti", "Ni", "Ni", "Ni", "Ni", "Ni", "Ni", "Ni", "Ni", "Ti", "Ti", "Ti", "Ti"], "cartesian_positions_angstrom": [[-3.786, 2.58, -14.912], [-1.742, 4.459, -14.902], [3.114, 3.527, -14.828], [1.132, 1.583, -14.816], [-4.107, 5.122, -14.367], [-2.308, 6.929, -14.336], [0.811, 4.154, -14.313], [-1.315, 2.019, -14.297], [-2.706, 3.612, -12.75], [-0.802, 5.524, -12.72], [-5.163, 4.079, -12.706], [-0.341, 3.189, -12.664], [0.239, 0.693, -12.634], [2.144, 2.524, -12.58], [-3.174, 5.995, -12.126], [-2.276, 1.199, -12.019], [-3.869, 2.86, -10.714], [3.158, 3.617, -10.605], [0.421, 2.344, -10.477], [-1.354, 4.184, -10.41], [-6.027, 4.132, -10.309], [-2.025, 1.74, -9.352], [-2.891, 5.856, -9.068], [-5.203, 5.896, -8.684], [-1.972, 3.88, -7.777], [-5.932, 3.802, -7.594], [1.957, 3.981, -7.563], [-3.902, 3.879, -6.301], [-0.01, 0.038, -6.2], [-0.055, 3.922, -6.27], [-3.921, 5.881, -4.852], [0.0, 1.96, -4.852], [-3.921, 1.96, -4.852], [-1.96, 1.96, -3.465], [-1.96, 5.881, -3.465], [1.96, 1.96, -3.465], [-1.96, 3.921, -2.079], [-5.881, 3.921, -2.079], [1.96, 3.921, -2.079], [0.0, 0.0, -0.693], [0.0, 3.921, -0.693], [-3.921, 3.921, -0.693], [0.0, 1.96, 0.693], [-3.921, 1.96, 0.693], [-3.921, 5.881, 0.693], [-1.96, 5.881, 2.079], [1.96, 1.96, 2.079], [-1.96, 1.96, 2.079], [-5.881, 3.921, 3.465], [1.96, 3.921, 3.465], [-1.96, 3.921, 3.465], [0.0, 3.921, 4.852], [-3.921, 3.921, 4.852], [0.0, 0.0, 4.852], [-3.885, 1.967, 6.236], [-3.939, 5.878, 6.251], [-0.008, 1.954, 6.246], [-1.939, 5.938, 7.582], [-1.944, 1.922, 7.671], [1.929, 1.952, 7.668], [-1.952, 3.973, 8.932], [-5.951, 3.925, 9.068], [1.969, 3.877, 9.088], [-3.797, 4.42, 10.369], [-0.083, 4.088, 10.408], [-4.049, 7.589, 10.735], [-1.429, 6.583, 11.326], [-0.428, 2.029, 11.803], [-3.056, 3.032, 12.587], [1.151, 4.45, 12.603], [-3.814, 5.687, 12.613], [-6.373, 4.454, 12.905], [-1.382, 4.658, 13.022], [-4.958, 2.912, 14.448], [-0.088, 2.034, 14.452], [1.963, 3.896, 14.941], [-5.402, 5.413, 14.971], [-2.961, 4.894, 14.992], [-3.512, 7.342, 14.989], [-2.532, 2.382, 15.048], [-0.49, 4.4, 15.106], [0.901, 2.859, 16.653], [-4.022, 3.823, 16.642], [-0.944, 1.031, 16.672], [-1.908, 5.94, 16.699], [-4.485, 6.3, 17.161], [-1.601, 3.396, 17.203], [-6.457, 4.352, 17.205], [0.461, 5.272, 17.25], [2.505, 4.436, 19.182], [-4.39, 3.467, 19.144], [0.505, 2.501, 19.151], [-2.431, 5.44, 19.187], [-1.976, 2.943, 19.703], [-4.907, 5.885, 19.686], [0.001, 4.91, 19.717], [-6.865, 3.936, 19.716], [1.47, 3.44, 21.295], [-1.481, 6.378, 21.302], [-0.497, 1.48, 21.32], [-3.449, 4.403, 21.3], [-2.907, 1.995, 21.863], [-5.878, 4.963, 21.817], [-0.934, 3.953, 21.82], [-3.905, 6.891, 21.844]]}, "structure_relaxed_in_r2scan": {"lattice_angstrom": [[3.921, 3.921, 0.0], [-7.841, 3.921, 0.0], [-1.135, 0.416, 38.637]], "species": ["Ti", "Ti", "Ti", "Ti", "Ni", "Ni", "Ni", "Ni", "Ni", "Ni", "Si", "Si", "Ni", "Ni", "Ti", "Ti", "Ge", "Ge", "Ge", "Ti", "Ti", "Si", "Si", "Si", "Ge", "Ge", "Ge", "Si", "Si", "Si", "Ge", "Ge", "Ge", "Si", "Si", "Si", "Ge", "Ge", "Ge", "Si", "Si", "Si", "Ge", "Ge", "Ge", "Si", "Si", "Si", "Ge", "Ge", "Ge", "Si", "Si", "Si", "Ge", "Ge", "Ge", "Si", "Si", "Si", "Ge", "Ge", "Ge", "Si", "Si", "Si", "Ti", "Ge", "Ge", "Ti", "Ti", "Ge", "Si", "Ti", "Ti", "Si", "Ni", "Si", "Ni", "Ni", "Ni", "Ni", "Ni", "Ni", "Ni", "Ti", "Ti", "Ti", "Ti", "Ti", "Ti", "Ti", "Ti", "Ni", "Ni", "Ni", "Ni", "Ni", "Ni", "Ni", "Ni", "Ti", "Ti", "Ti", "Ti"], "cartesian_positions_angstrom": [[-3.793, 2.595, -14.871], [-1.749, 4.47, -14.876], [3.118, 3.53, -14.826], [1.128, 1.586, -14.819], [-4.118, 5.118, -14.378], [-2.322, 6.917, -14.344], [0.801, 4.15, -14.361], [-1.336, 2.009, -14.325], [-2.709, 3.613, -12.765], [-0.807, 5.508, -12.734], [-5.186, 4.087, -12.7], [-0.344, 3.175, -12.692], [0.245, 0.713, -12.654], [2.176, 2.563, -12.662], [-3.177, 5.98, -12.099], [-2.285, 1.182, -12.024], [-3.879, 2.844, -10.72], [3.155, 3.611, -10.631], [0.408, 2.329, -10.495], [-1.39, 4.15, -10.404], [-6.037, 4.116, -10.286], [-1.946, 1.712, -9.386], [-2.882, 5.873, -9.006], [-5.218, 5.895, -8.679], [-1.965, 3.876, -7.757], [-5.922, 3.81, -7.57], [1.959, 3.994, -7.568], [-3.893, 3.881, -6.285], [-0.013, 0.033, -6.193], [-0.044, 3.924, -6.261], [-3.921, 5.881, -4.852], [0.0, 1.96, -4.852], [-3.921, 1.96, -4.852], [-1.96, 1.96, -3.465], [-1.96, 5.881, -3.465], [1.96, 1.96, -3.465], [-1.96, 3.921, -2.079], [-5.881, 3.921, -2.079], [1.96, 3.921, -2.079], [0.0, 0.0, -0.693], [0.0, 3.921, -0.693], [-3.921, 3.921, -0.693], [0.0, 1.96, 0.693], [-3.921, 1.96, 0.693], [-3.921, 5.881, 0.693], [-1.96, 5.881, 2.079], [1.96, 1.96, 2.079], [-1.96, 1.96, 2.079], [-5.881, 3.921, 3.465], [1.96, 3.921, 3.465], [-1.96, 3.921, 3.465], [0.0, 3.921, 4.852], [-3.921, 3.921, 4.852], [0.0, 0.0, 4.852], [-3.89, 1.966, 6.234], [-3.931, 5.876, 6.248], [-0.01, 1.956, 6.246], [-1.934, 5.923, 7.591], [-1.95, 1.925, 7.668], [1.936, 1.951, 7.652], [-1.954, 3.969, 8.962], [-5.942, 3.925, 9.058], [1.986, 3.872, 9.078], [-3.792, 4.486, 10.394], [-0.057, 4.02, 10.421], [-4.024, 7.548, 10.695], [-1.418, 6.644, 11.337], [-0.411, 1.95, 11.817], [-3.062, 3.047, 12.552], [1.16, 4.491, 12.563], [-3.788, 5.748, 12.64], [-6.332, 4.511, 12.901], [-1.389, 4.648, 13.004], [-4.969, 2.912, 14.402], [-0.081, 2.027, 14.434], [1.971, 3.893, 14.924], [-5.392, 5.411, 14.996], [-2.981, 4.927, 15.002], [-3.501, 7.393, 14.994], [-2.526, 2.387, 15.034], [-0.477, 4.397, 15.079], [0.9, 2.861, 16.664], [-4.026, 3.826, 16.657], [-0.937, 1.048, 16.688], [-1.907, 5.964, 16.706], [-4.479, 6.332, 17.13], [-1.598, 3.43, 17.169], [-6.439, 4.379, 17.201], [0.489, 5.285, 17.2], [2.481, 4.414, 19.166], [-4.408, 3.435, 19.136], [0.472, 2.486, 19.137], [-2.467, 5.425, 19.176], [-1.993, 2.93, 19.682], [-4.929, 5.863, 19.67], [-0.023, 4.895, 19.69], [-6.885, 3.92, 19.7], [1.448, 3.423, 21.28], [-1.497, 6.364, 21.29], [-0.521, 1.463, 21.303], [-3.464, 4.389, 21.29], [-2.94, 1.977, 21.832], [-5.891, 4.946, 21.798], [-0.961, 3.932, 21.79], [-3.917, 6.877, 21.825]]}}, {"contact_face": "(010)", "contact_strains_percent": [0.6, -6.4], "area_angstrom2": 76.9, "formula": "Ge45Ni48Si50Ti50", "electron_barrier_eV": 0.37, "hole_barrier_eV": 0.66, "interface_energy_J_per_m2": -0.47, "rough_electron_barriers_at_the_semiconductors_upper_and_lower_faces_from_the_field_in_its_middle_eV": [0.6, 0.14], "k_mesh": [4, 4, 1], "largest_force_eV_per_angstrom": 0.072, "relaxation_settled": true, "thickest_mixed_layer_angstrom": 4.1, "contact_atoms": 98, "contact_atoms_over_3.6_angstrom_from_the_semiconductors": 40, "structure_from_the_learned_potential": {"lattice_angstrom": [[-7.841, -3.921, 0.0], [3.921, -7.841, 0.0], [0.834, 0.436, 41.787]], "species": ["Ti", "Ni", "Ti", "Ti", "Ti", "Ni", "Ti", "Ni", "Ni", "Ni", "Ti", "Ni", "Si", "Si", "Si", "Si", "Ni", "Ti", "Ni", "Ni", "Ti", "Ni", "Ti", "Ni", "Ti", "Si", "Ni", "Ti", "Ti", "Ge", "Ge", "Ti", "Ge", "Ge", "Ge", "Si", "Si", "Si", "Si", "Si", "Ge", "Ge", "Ge", "Ge", "Ge", "Si", "Si", "Si", "Si", "Si", "Ge", "Ge", "Ge", "Ge", "Ge", "Si", "Si", "Si", "Si", "Si", "Ge", "Ge", "Ge", "Ge", "Ge", "Si", "Si", "Si", "Si", "Si", "Ge", "Ge", "Ge", "Ge", "Ge", "Si", "Si", "Si", "Si", "Si", "Ge", "Ge", "Ge", "Ge", "Ge", "Si", "Si", "Si", "Si", "Si", "Ge", "Ge", "Ge", "Ge", "Ge", "Si", "Si", "Si", "Si", "Si", "Ge", "Ge", "Ge", "Ge", "Ge", "Si", "Si", "Si", "Si", "Si", "Ge", "Ge", "Ti", "Ge", "Ni", "Ti", "Si", "Ge", "Ti", "Ni", "Ti", "Ni", "Ti", "Ni", "Si", "Ni", "Ti", "Ni", "Ti", "Ni", "Si", "Si", "Si", "Ni", "Ge", "Ni", "Ti", "Ni", "Ni", "Ni", "Ti", "Ti", "Ti", "Ti", "Ti", "Ni", "Ni", "Ni", "Ni", "Ni", "Ni", "Ti", "Ti", "Ti", "Ti", "Ti", "Ti", "Ti", "Ti", "Ti", "Ti", "Ti", "Ti", "Ni", "Ni", "Ni", "Ni", "Ni", "Ni", "Ni", "Ni", "Ni", "Ni", "Ni", "Ni", "Ti", "Ti", "Ti", "Ti", "Ti", "Ti", "Ti", "Ti", "Ti", "Ti", "Ti", "Ti", "Ni", "Ni", "Ni", "Ni", "Ni", "Ni"], "cartesian_positions_angstrom": [[-6.263, -4.752, -15.63], [-4.684, -6.653, -15.368], [-0.272, -6.883, -14.989], [-1.11, -2.251, -15.012], [2.29, -5.357, -15.246], [3.555, -7.446, -15.185], [-3.764, -3.637, -15.02], [-1.988, -10.168, -15.094], [-2.438, -5.639, -15.041], [0.35, -9.125, -14.986], [-2.855, -8.063, -14.747], [-0.172, -4.53, -14.836], [1.256, -2.874, -14.258], [1.913, -7.981, -13.741], [-5.736, -3.659, -13.256], [-1.983, -4.295, -13.244], [-5.125, -8.121, -13.156], [-4.275, -5.816, -13.089], [0.24, -1.102, -13.019], [1.08, -6.09, -12.915], [-3.959, -10.21, -12.934], [-1.467, -6.488, -12.752], [-0.765, -8.997, -12.772], [-2.194, -2.107, -12.628], [0.317, -3.874, -12.231], [-3.138, -7.877, -11.987], [-3.913, -3.73, -11.868], [2.056, -7.71, -11.113], [-6.163, -3.897, -10.735], [-0.023, -5.954, -10.705], [-0.115, -1.893, -10.627], [-1.837, -3.943, -10.588], [-3.952, -5.794, -10.492], [0.131, -9.7, -10.418], [-3.877, -9.65, -10.392], [1.921, -5.878, -9.114], [-1.939, -5.967, -9.086], [-5.935, -5.879, -9.078], [-1.893, -9.797, -9.003], [-1.915, -1.932, -8.921], [1.918, -3.93, -7.693], [-1.934, -3.983, -7.607], [-5.876, -3.94, -7.62], [1.987, -7.77, -7.599], [-1.972, -7.854, -7.615], [-0.001, -7.835, -6.241], [0.014, -3.921, -6.24], [-7.824, -3.916, -6.228], [-3.96, -7.838, -6.268], [-3.91, -3.926, -6.255], [0.0, -5.881, -4.852], [0.0, -1.96, -4.852], [-3.921, -9.802, -4.852], [-3.921, -5.881, -4.852], [0.0, -9.802, -4.852], [-1.96, -1.96, -3.465], [1.96, -5.881, -3.465], [-5.881, -5.881, -3.465], [-1.96, -9.802, -3.465], [-1.96, -5.881, -3.465], [1.96, -7.841, -2.079], [-5.881, -7.841, -2.079], [-5.881, -3.921, -2.079], [-1.96, -7.841, -2.079], [-1.96, -3.921, -2.079], [0.0, -3.921, -0.693], [0.0, 0.0, -0.693], [-3.921, -7.841, -0.693], [-3.921, -3.921, -0.693], [0.0, -7.841, -0.693], [0.0, -1.96, 0.693], [-3.921, -9.802, 0.693], [-3.921, -5.881, 0.693], [0.0, -9.802, 0.693], [0.0, -5.881, 0.693], [1.96, -5.881, 2.079], [-5.881, -5.881, 2.079], [-1.96, -9.802, 2.079], [-1.96, -5.881, 2.079], [-1.96, -1.96, 2.079], [-5.881, -7.841, 3.465], [-5.881, -3.921, 3.465], [-1.96, -7.841, 3.465], [-1.96, -3.921, 3.465], [1.96, -7.841, 3.465], [-7.841, -3.921, 4.852], [-3.921, -7.841, 4.852], [-3.921, -3.921, 4.852], [0.0, -7.841, 4.852], [0.0, -3.921, 4.852], [-3.95, -9.806, 6.236], [-3.911, -5.904, 6.274], [0.015, -9.799, 6.227], [-0.003, -5.868, 6.224], [0.01, -1.956, 6.259], [-1.968, -9.814, 7.572], [1.922, -5.852, 7.636], [-1.961, -2.006, 7.651], [-1.921, -5.911, 7.656], [-5.879, -5.862, 7.688], [1.883, -7.835, 8.968], [-5.676, -3.865, 9.02], [-1.832, -7.906, 9.004], [-2.062, -3.97, 9.064], [1.85, -3.919, 9.082], [-3.856, -11.645, 10.108], [-3.897, -7.568, 10.263], [0.043, -8.74, 10.448], [-0.211, -3.942, 10.563], [-3.836, -3.509, 10.729], [-3.939, -9.644, 11.543], [-0.066, -1.72, 11.608], [1.905, -7.303, 11.794], [-4.554, -5.765, 11.899], [-2.461, -2.114, 12.054], [1.838, -4.244, 12.172], [-0.405, -5.787, 12.14], [-1.603, -10.095, 12.238], [-2.547, -7.476, 12.545], [-0.281, -8.107, 12.562], [-0.797, -3.455, 13.511], [-6.367, -5.711, 13.416], [-3.957, -3.896, 13.696], [-0.729, -0.438, 13.553], [1.098, -9.039, 14.107], [-4.168, -6.601, 14.181], [-4.218, -9.464, 14.21], [-1.784, -5.623, 14.153], [0.8, -6.295, 14.31], [-1.387, -9.561, 14.455], [1.69, -3.791, 14.702], [-6.581, -3.744, 14.648], [-2.361, -7.686, 15.272], [-0.03, -1.992, 15.364], [-2.232, -2.776, 15.941], [-4.605, -3.351, 16.26], [2.717, -7.816, 16.064], [-4.285, -7.68, 16.472], [-0.726, -6.41, 16.375], [1.958, -5.509, 16.409], [-5.78, -5.646, 16.323], [-3.0, -5.347, 16.295], [-0.128, -4.135, 16.582], [-0.098, -8.663, 16.431], [-2.806, -9.986, 16.694], [-4.122, -6.203, 18.506], [1.555, -3.483, 18.262], [-4.144, -11.285, 18.394], [-1.571, -5.212, 18.423], [1.421, -8.629, 18.358], [-1.096, -9.771, 18.466], [-5.645, -4.291, 18.721], [-0.306, -1.888, 18.28], [-4.51, -8.933, 18.644], [-2.947, -3.24, 18.454], [0.749, -6.296, 18.412], [-2.076, -7.527, 18.382], [-3.018, -5.343, 20.588], [-5.712, -6.557, 20.576], [-2.725, -10.092, 20.676], [-0.394, -3.962, 20.287], [2.415, -7.404, 20.525], [-0.113, -8.675, 20.453], [-4.364, -3.27, 20.534], [-7.332, -4.764, 20.503], [-3.544, -7.766, 20.582], [-1.864, -2.046, 20.447], [1.774, -5.068, 20.513], [-0.706, -6.368, 20.469], [-4.328, -6.469, 22.609], [1.081, -3.846, 22.609], [-4.055, -11.229, 22.611], [-1.302, -4.922, 22.477], [1.423, -8.548, 22.591], [-1.042, -9.688, 22.523], [-5.556, -4.364, 22.66], [-0.299, -1.915, 22.563], [-4.622, -8.883, 22.729], [-2.852, -3.095, 22.495], [0.666, -6.302, 22.599], [-1.985, -7.455, 22.493], [-3.12, -5.257, 24.394], [-5.748, -6.759, 24.734], [-2.631, -10.02, 24.451], [-0.595, -3.93, 24.687], [2.548, -7.4, 24.823], [-0.135, -8.533, 24.656], [-4.184, -3.074, 24.554], [-7.264, -4.82, 24.601], [-3.24, -7.725, 24.615], [-1.878, -1.972, 24.705], [1.438, -5.248, 24.745], [-0.941, -6.361, 24.641]]}, "structure_relaxed_in_r2scan": {"lattice_angstrom": [[-7.841, -3.921, 0.0], [3.921, -7.841, 0.0], [0.742, 0.505, 41.764]], "species": ["Ti", "Ni", "Ti", "Ti", "Ti", "Ni", "Ti", "Ni", "Ni", "Ni", "Ti", "Ni", "Si", "Si", "Si", "Si", "Ni", "Ti", "Ni", "Ni", "Ti", "Ni", "Ti", "Ni", "Ti", "Si", "Ni", "Ti", "Ti", "Ge", "Ge", "Ti", "Ge", "Ge", "Ge", "Si", "Si", "Si", "Si", "Si", "Ge", "Ge", "Ge", "Ge", "Ge", "Si", "Si", "Si", "Si", "Si", "Ge", "Ge", "Ge", "Ge", "Ge", "Si", "Si", "Si", "Si", "Si", "Ge", "Ge", "Ge", "Ge", "Ge", "Si", "Si", "Si", "Si", "Si", "Ge", "Ge", "Ge", "Ge", "Ge", "Si", "Si", "Si", "Si", "Si", "Ge", "Ge", "Ge", "Ge", "Ge", "Si", "Si", "Si", "Si", "Si", "Ge", "Ge", "Ge", "Ge", "Ge", "Si", "Si", "Si", "Si", "Si", "Ge", "Ge", "Ge", "Ge", "Ge", "Si", "Si", "Si", "Si", "Si", "Ge", "Ge", "Ti", "Ge", "Ni", "Ti", "Si", "Ge", "Ti", "Ni", "Ti", "Ni", "Ti", "Ni", "Si", "Ni", "Ti", "Ni", "Ti", "Ni", "Si", "Si", "Si", "Ni", "Ge", "Ni", "Ti", "Ni", "Ni", "Ni", "Ti", "Ti", "Ti", "Ti", "Ti", "Ni", "Ni", "Ni", "Ni", "Ni", "Ni", "Ti", "Ti", "Ti", "Ti", "Ti", "Ti", "Ti", "Ti", "Ti", "Ti", "Ti", "Ti", "Ni", "Ni", "Ni", "Ni", "Ni", "Ni", "Ni", "Ni", "Ni", "Ni", "Ni", "Ni", "Ti", "Ti", "Ti", "Ti", "Ti", "Ti", "Ti", "Ti", "Ti", "Ti", "Ti", "Ti", "Ni", "Ni", "Ni", "Ni", "Ni", "Ni"], "cartesian_positions_angstrom": [[-6.331, -4.76, -15.661], [-4.575, -6.677, -15.337], [-0.078, -6.875, -15.022], [-1.115, -2.323, -14.972], [2.551, -5.321, -15.358], [3.438, -7.569, -15.19], [-3.808, -3.683, -15.051], [-2.25, -10.134, -15.223], [-2.283, -5.634, -15.061], [0.297, -9.174, -14.95], [-2.71, -7.975, -14.472], [-0.028, -4.593, -14.751], [1.304, -2.869, -14.3], [1.928, -8.074, -13.614], [-5.746, -3.568, -13.322], [-1.979, -4.291, -13.268], [-5.081, -8.119, -13.202], [-4.308, -5.788, -13.079], [0.254, -1.109, -13.025], [1.165, -6.111, -12.91], [-3.998, -10.228, -12.91], [-1.422, -6.431, -12.749], [-0.565, -8.833, -12.665], [-2.097, -2.182, -12.529], [0.373, -3.865, -12.255], [-3.146, -7.84, -11.9], [-3.922, -3.689, -11.908], [2.08, -7.799, -11.017], [-6.173, -3.897, -10.772], [0.02, -5.989, -10.759], [-0.085, -1.897, -10.662], [-1.782, -3.938, -10.576], [-3.902, -5.765, -10.499], [0.059, -9.762, -10.352], [-3.89, -9.656, -10.357], [1.912, -5.872, -9.078], [-1.913, -5.979, -9.078], [-5.873, -5.863, -9.086], [-1.923, -9.807, -8.939], [-1.949, -1.942, -8.91], [1.899, -3.909, -7.692], [-1.949, -3.995, -7.612], [-5.887, -3.956, -7.601], [1.983, -7.782, -7.59], [-1.974, -7.85, -7.594], [0.001, -7.838, -6.231], [-0.003, -3.919, -6.237], [-7.828, -3.921, -6.217], [-3.969, -7.836, -6.263], [-3.918, -3.929, -6.247], [0.0, -5.881, -4.852], [0.0, -1.96, -4.852], [-3.921, -9.802, -4.852], [-3.921, -5.881, -4.852], [0.0, -9.802, -4.852], [-1.96, -1.96, -3.465], [1.96, -5.881, -3.465], [-5.881, -5.881, -3.465], [-1.96, -9.802, -3.465], [-1.96, -5.881, -3.465], [1.96, -7.841, -2.079], [-5.881, -7.841, -2.079], [-5.881, -3.921, -2.079], [-1.96, -7.841, -2.079], [-1.96, -3.921, -2.079], [0.0, -3.921, -0.693], [0.0, 0.0, -0.693], [-3.921, -7.841, -0.693], [-3.921, -3.921, -0.693], [0.0, -7.841, -0.693], [0.0, -1.96, 0.693], [-3.921, -9.802, 0.693], [-3.921, -5.881, 0.693], [0.0, -9.802, 0.693], [0.0, -5.881, 0.693], [1.96, -5.881, 2.079], [-5.881, -5.881, 2.079], [-1.96, -9.802, 2.079], [-1.96, -5.881, 2.079], [-1.96, -1.96, 2.079], [-5.881, -7.841, 3.465], [-5.881, -3.921, 3.465], [-1.96, -7.841, 3.465], [-1.96, -3.921, 3.465], [1.96, -7.841, 3.465], [-7.841, -3.921, 4.852], [-3.921, -7.841, 4.852], [-3.921, -3.921, 4.852], [0.0, -7.841, 4.852], [0.0, -3.921, 4.852], [-3.953, -9.803, 6.244], [-3.924, -5.908, 6.27], [-0.007, -9.792, 6.234], [-0.022, -5.871, 6.218], [-0.009, -1.95, 6.251], [-1.984, -9.787, 7.608], [1.902, -5.871, 7.629], [-1.977, -1.994, 7.642], [-1.938, -5.89, 7.651], [-5.9, -5.864, 7.671], [1.822, -7.842, 8.983], [-5.686, -3.871, 9.021], [-1.823, -7.855, 9.056], [-2.106, -3.953, 9.056], [1.756, -3.928, 9.058], [-3.88, -11.704, 10.078], [-4.005, -7.572, 10.191], [0.033, -8.767, 10.52], [-0.286, -3.914, 10.592], [-3.864, -3.479, 10.758], [-3.943, -9.68, 11.494], [-0.02, -1.732, 11.614], [1.937, -7.338, 11.809], [-4.531, -5.775, 11.884], [-2.387, -2.177, 12.078], [1.863, -4.275, 12.115], [-0.304, -5.817, 12.072], [-1.636, -10.09, 12.257], [-2.526, -7.502, 12.323], [-0.282, -8.124, 12.633], [-0.774, -3.515, 13.528], [-6.317, -5.729, 13.39], [-3.956, -3.886, 13.663], [-0.672, -0.457, 13.537], [1.166, -9.048, 14.09], [-4.107, -6.659, 14.1], [-4.164, -9.479, 14.17], [-1.715, -5.813, 13.967], [0.86, -6.265, 14.279], [-1.363, -9.615, 14.476], [1.722, -3.812, 14.66], [-6.561, -3.767, 14.62], [-2.311, -7.734, 15.217], [0.036, -1.984, 15.352], [-2.186, -2.813, 15.896], [-4.604, -3.4, 16.256], [2.719, -7.816, 15.991], [-4.231, -7.68, 16.422], [-0.633, -6.379, 16.278], [2.046, -5.53, 16.401], [-5.7, -5.661, 16.242], [-2.896, -5.38, 16.164], [-0.014, -4.103, 16.627], [-0.052, -8.706, 16.402], [-2.816, -10.065, 16.705], [-3.997, -6.138, 18.443], [1.659, -3.367, 18.253], [-4.284, -11.262, 18.384], [-1.494, -5.194, 18.36], [1.339, -8.645, 18.381], [-1.13, -9.788, 18.404], [-5.729, -4.312, 18.71], [-0.426, -1.857, 18.167], [-4.424, -8.836, 18.619], [-3.025, -3.304, 18.381], [0.831, -6.281, 18.378], [-1.978, -7.482, 18.302], [-2.887, -5.288, 20.551], [-5.576, -6.482, 20.538], [-2.79, -10.172, 20.654], [-0.278, -3.897, 20.166], [2.345, -7.459, 20.513], [-0.225, -8.695, 20.424], [-4.399, -3.314, 20.474], [-7.478, -4.903, 20.421], [-3.426, -7.716, 20.544], [-1.977, -2.137, 20.429], [1.865, -5.007, 20.454], [-0.583, -6.291, 20.457], [-4.19, -6.414, 22.623], [1.217, -3.762, 22.571], [-4.218, -11.299, 22.566], [-1.147, -4.763, 22.433], [1.291, -8.601, 22.549], [-1.127, -9.743, 22.469], [-5.652, -4.434, 22.636], [-0.412, -1.966, 22.501], [-4.506, -8.801, 22.601], [-2.964, -3.174, 22.502], [0.761, -6.219, 22.563], [-1.875, -7.385, 22.459], [-3.011, -5.232, 24.428], [-5.61, -6.692, 24.69], [-2.775, -10.104, 24.3], [-0.464, -3.874, 24.688], [2.423, -7.456, 24.712], [-0.266, -8.574, 24.625], [-4.334, -3.104, 24.516], [-7.419, -4.935, 24.565], [-2.88, -7.721, 24.786], [-2.006, -2.027, 24.691], [1.58, -5.14, 24.718], [-0.758, -6.286, 24.589]]}}, {"contact_face": "(010)", "contact_strains_percent": [0.6, -6.4], "area_angstrom2": 76.9, "formula": "Ge45Ni47Si50Ti46", "electron_barrier_eV": 0.56, "hole_barrier_eV": 0.47, "interface_energy_J_per_m2": -0.02, "rough_electron_barriers_at_the_semiconductors_upper_and_lower_faces_from_the_field_in_its_middle_eV": [0.45, 0.68], "k_mesh": [4, 4, 1], "largest_force_eV_per_angstrom": 0.058, "relaxation_settled": true, "thickest_mixed_layer_angstrom": 2.7, "contact_atoms": 93, "contact_atoms_over_3.6_angstrom_from_the_semiconductors": 46, "structure_from_the_learned_potential": {"lattice_angstrom": [[3.921, 7.841, 0.0], [-7.841, 3.921, 0.0], [1.53, -1.015, 41.201]], "species": ["Ti", "Ti", "Ti", "Ti", "Ti", "Ni", "Ni", "Ni", "Ti", "Ni", "Ni", "Ni", "Si", "Si", "Si", "Ni", "Ti", "Ni", "Si", "Ti", "Ni", "Ni", "Ti", "Ni", "Si", "Ti", "Ge", "Ge", "Ge", "Ge", "Ge", "Si", "Si", "Si", "Si", "Si", "Ge", "Ge", "Ge", "Ge", "Ge", "Si", "Si", "Si", "Si", "Si", "Ge", "Ge", "Ge", "Ge", "Ge", "Si", "Si", "Si", "Si", "Si", "Ge", "Ge", "Ge", "Ge", "Ge", "Si", "Si", "Si", "Si", "Si", "Ge", "Ge", "Ge", "Ge", "Ge", "Si", "Si", "Si", "Si", "Si", "Ge", "Ge", "Ge", "Ge", "Ge", "Si", "Si", "Si", "Si", "Si", "Ge", "Ge", "Ge", "Ge", "Ge", "Si", "Si", "Si", "Si", "Si", "Ge", "Ge", "Ge", "Ge", "Ge", "Si", "Si", "Si", "Si", "Si", "Ge", "Ge", "Ge", "Ge", "Ti", "Ti", "Ge", "Si", "Si", "Ni", "Ti", "Ni", "Ti", "Ni", "Ni", "Ni", "Si", "Ti", "Ni", "Ti", "Si", "Si", "Ti", "Ni", "Ni", "Ti", "Ni", "Ni", "Ni", "Ni", "Ti", "Ti", "Ti", "Ti", "Ti", "Ti", "Ti", "Ti", "Ti", "Ti", "Ni", "Ni", "Ni", "Ni", "Ni", "Ni", "Ni", "Ni", "Ni", "Ni", "Ni", "Ni", "Ti", "Ti", "Ti", "Ti", "Ti", "Ti", "Ti", "Ti", "Ti", "Ti", "Ti", "Ti", "Ni", "Ni", "Ni", "Ni", "Ni", "Ni", "Ni", "Ni", "Ni", "Ni", "Ni", "Ni", "Ti", "Ti", "Ti", "Ti", "Ti", "Ti"], "cartesian_positions_angstrom": [[1.808, 8.262, -14.931], [-4.343, 6.5, -14.5], [-2.703, 8.968, -14.71], [0.394, 5.6, -14.539], [-1.047, 2.959, -14.58], [-0.082, 9.815, -14.755], [3.033, 6.258, -14.646], [-3.075, 4.267, -14.643], [-5.457, 3.84, -14.404], [1.292, 3.22, -14.454], [0.286, 0.868, -14.501], [-1.958, 6.5, -14.462], [-0.365, 7.896, -13.697], [-5.455, 8.636, -13.069], [-1.674, 4.804, -12.93], [1.495, 6.948, -12.65], [-3.085, 2.57, -12.558], [-1.526, 9.444, -12.564], [-1.005, 1.084, -12.542], [-3.666, 10.682, -12.487], [-3.78, 5.233, -12.385], [-3.513, 7.838, -12.358], [-6.233, 5.916, -12.189], [0.329, 4.281, -12.168], [-5.242, 3.671, -11.625], [-1.371, 6.952, -11.582], [-0.248, 2.581, -10.566], [0.531, 5.863, -10.479], [-3.894, 6.492, -10.389], [-0.28, 9.351, -10.37], [-3.768, 9.266, -10.33], [-5.956, 5.939, -9.202], [-2.105, 2.008, -9.174], [-1.827, 5.996, -9.098], [2.196, 5.77, -8.895], [-1.996, 9.704, -8.824], [2.033, 7.873, -7.707], [-2.026, 3.966, -7.741], [-5.892, 3.98, -7.715], [-5.923, 7.758, -7.573], [-1.921, 7.776, -7.479], [0.085, 7.834, -6.229], [-3.944, 3.951, -6.284], [-3.94, 7.807, -6.207], [0.028, 0.032, -6.263], [-0.073, 3.912, -6.264], [-3.921, 1.96, -4.852], [-3.921, 5.881, -4.852], [-3.921, 9.802, -4.852], [0.0, 1.96, -4.852], [0.0, 5.881, -4.852], [1.96, 5.881, -3.465], [-1.96, 1.96, -3.465], [-1.96, 5.881, -3.465], [-1.96, 9.802, -3.465], [-5.881, 5.881, -3.465], [1.96, 7.841, -2.079], [-1.96, 3.921, -2.079], [-1.96, 7.841, -2.079], [-5.881, 3.921, -2.079], [1.96, 3.921, -2.079], [-3.921, 7.841, -0.693], [0.0, 0.0, -0.693], [0.0, 3.921, -0.693], [0.0, 7.841, -0.693], [-3.921, 3.921, -0.693], [-3.921, 9.802, 0.693], [0.0, 1.96, 0.693], [0.0, 5.881, 0.693], [-3.921, 1.96, 0.693], [-3.921, 5.881, 0.693], [-1.96, 5.881, 2.079], [-1.96, 9.802, 2.079], [-5.881, 5.881, 2.079], [1.96, 5.881, 2.079], [-1.96, 1.96, 2.079], [-1.96, 7.841, 3.465], [-5.881, 3.921, 3.465], [1.96, 3.921, 3.465], [1.96, 7.841, 3.465], [-1.96, 3.921, 3.465], [0.0, 3.921, 4.852], [0.0, 7.841, 4.852], [-3.921, 3.921, 4.852], [-3.921, 7.841, 4.852], [0.0, 0.0, 4.852], [0.009, 5.879, 6.234], [-3.914, 1.946, 6.233], [-3.941, 5.892, 6.255], [-3.921, 9.793, 6.259], [-0.002, 1.968, 6.24], [-1.953, 5.865, 7.609], [-1.961, 1.962, 7.627], [-1.938, 9.788, 7.634], [1.949, 5.882, 7.657], [-5.91, 5.9, 7.665], [-5.84, 3.908, 8.988], [-2.021, 3.927, 8.997], [2.036, 7.848, 9.021], [-1.907, 7.796, 9.022], [1.876, 3.947, 9.09], [-3.824, 11.573, 10.394], [-3.91, 7.753, 10.391], [-3.95, 4.069, 10.429], [0.106, 7.94, 10.434], [-0.187, 3.781, 10.506], [0.207, 1.757, 11.712], [-4.012, 2.101, 11.754], [-3.708, 9.625, 11.812], [-4.009, 5.957, 11.972], [1.912, 4.113, 12.257], [-1.652, 7.57, 12.297], [0.999, 6.558, 12.314], [-1.04, 4.918, 12.403], [-1.832, 1.734, 13.082], [-1.943, 9.997, 13.295], [3.296, 7.198, 13.938], [-4.973, 6.45, 14.183], [0.434, 2.549, 14.189], [-3.666, 8.591, 14.178], [0.752, 8.064, 14.114], [-1.616, 3.671, 14.264], [-5.977, 4.287, 14.22], [-2.702, 5.789, 14.285], [-0.032, 5.645, 14.333], [-3.845, 2.764, 14.34], [-1.422, 8.031, 14.887], [1.974, 4.665, 14.977], [-1.582, 1.572, 16.044], [-7.301, 4.539, 16.195], [-4.64, 10.092, 16.18], [-2.28, 10.226, 16.114], [-6.19, 6.807, 16.413], [-2.724, 3.79, 16.402], [-0.046, 9.233, 16.315], [-1.617, 6.254, 16.414], [0.882, 6.896, 16.297], [-3.726, 7.582, 16.425], [-4.749, 4.86, 16.437], [-0.332, 4.202, 16.571], [-3.978, 2.737, 18.424], [-2.526, 5.302, 18.514], [0.659, 2.061, 18.52], [-1.348, 8.014, 18.247], [2.059, 4.733, 18.261], [3.209, 7.43, 18.312], [-6.104, 3.78, 18.365], [-4.734, 6.342, 18.413], [-1.551, 2.877, 18.409], [-3.361, 9.275, 18.279], [-0.04, 5.945, 18.374], [1.1, 8.412, 18.364], [-0.177, 8.96, 20.483], [-2.845, 3.719, 20.432], [-7.455, 4.272, 20.474], [-1.387, 6.619, 20.418], [-6.001, 7.267, 20.38], [-4.695, 9.693, 20.416], [-2.265, 10.053, 20.521], [-4.988, 4.9, 20.428], [-1.662, 1.569, 20.571], [-3.583, 7.516, 20.323], [-0.378, 4.284, 20.307], [1.046, 6.817, 20.438], [-3.826, 2.72, 22.471], [-2.629, 5.402, 22.374], [0.702, 2.08, 22.352], [-1.316, 7.967, 22.675], [1.885, 4.707, 22.481], [3.318, 7.226, 22.628], [-5.974, 3.832, 22.473], [-4.734, 6.478, 22.455], [-1.341, 3.346, 22.419], [-3.512, 8.869, 22.529], [-0.199, 5.803, 22.509], [1.096, 8.19, 22.562], [-0.095, 9.267, 24.574], [-2.748, 3.859, 24.513], [-7.228, 4.61, 24.486], [-1.602, 6.229, 24.613], [-6.069, 6.977, 24.573], [-4.916, 9.448, 24.558], [-2.32, 10.111, 24.482], [-4.849, 4.824, 24.536], [-1.589, 1.666, 24.333], [-3.652, 7.444, 24.66], [-0.279, 4.194, 24.532], [0.875, 6.847, 24.71]]}, "structure_relaxed_in_r2scan": {"lattice_angstrom": [[3.921, 7.841, 0.0], [-7.841, 3.921, 0.0], [1.492, -0.998, 41.154]], "species": ["Ti", "Ti", "Ti", "Ti", "Ti", "Ni", "Ni", "Ni", "Ti", "Ni", "Ni", "Ni", "Si", "Si", "Si", "Ni", "Ti", "Ni", "Si", "Ti", "Ni", "Ni", "Ti", "Ni", "Si", "Ti", "Ge", "Ge", "Ge", "Ge", "Ge", "Si", "Si", "Si", "Si", "Si", "Ge", "Ge", "Ge", "Ge", "Ge", "Si", "Si", "Si", "Si", "Si", "Ge", "Ge", "Ge", "Ge", "Ge", "Si", "Si", "Si", "Si", "Si", "Ge", "Ge", "Ge", "Ge", "Ge", "Si", "Si", "Si", "Si", "Si", "Ge", "Ge", "Ge", "Ge", "Ge", "Si", "Si", "Si", "Si", "Si", "Ge", "Ge", "Ge", "Ge", "Ge", "Si", "Si", "Si", "Si", "Si", "Ge", "Ge", "Ge", "Ge", "Ge", "Si", "Si", "Si", "Si", "Si", "Ge", "Ge", "Ge", "Ge", "Ge", "Si", "Si", "Si", "Si", "Si", "Ge", "Ge", "Ge", "Ge", "Ti", "Ti", "Ge", "Si", "Si", "Ni", "Ti", "Ni", "Ti", "Ni", "Ni", "Ni", "Si", "Ti", "Ni", "Ti", "Si", "Si", "Ti", "Ni", "Ni", "Ti", "Ni", "Ni", "Ni", "Ni", "Ti", "Ti", "Ti", "Ti", "Ti", "Ti", "Ti", "Ti", "Ti", "Ti", "Ni", "Ni", "Ni", "Ni", "Ni", "Ni", "Ni", "Ni", "Ni", "Ni", "Ni", "Ni", "Ti", "Ti", "Ti", "Ti", "Ti", "Ti", "Ti", "Ti", "Ti", "Ti", "Ti", "Ti", "Ni", "Ni", "Ni", "Ni", "Ni", "Ni", "Ni", "Ni", "Ni", "Ni", "Ni", "Ni", "Ti", "Ti", "Ti", "Ti", "Ti", "Ti"], "cartesian_positions_angstrom": [[1.896, 8.151, -14.99], [-4.313, 6.56, -14.479], [-2.6, 8.994, -14.726], [0.382, 5.55, -14.489], [-1.062, 2.883, -14.519], [0.071, 9.843, -14.707], [3.066, 6.138, -14.622], [-3.019, 4.34, -14.655], [-5.371, 3.828, -14.368], [1.301, 3.21, -14.433], [0.339, 0.843, -14.437], [-1.93, 6.557, -14.41], [-0.254, 7.904, -13.696], [-5.483, 8.591, -12.964], [-1.67, 4.777, -12.901], [1.524, 6.838, -12.599], [-3.016, 2.583, -12.458], [-1.44, 9.466, -12.58], [-1.015, 1.001, -12.522], [-3.658, 10.622, -12.464], [-3.77, 5.261, -12.389], [-3.471, 7.884, -12.402], [-6.177, 5.94, -12.119], [0.321, 4.295, -12.104], [-5.225, 3.683, -11.623], [-1.345, 6.974, -11.639], [-0.285, 2.531, -10.618], [0.457, 5.848, -10.42], [-3.865, 6.565, -10.382], [-0.322, 9.276, -10.362], [-3.818, 9.26, -10.284], [-5.943, 5.931, -9.214], [-2.126, 2.014, -9.181], [-1.864, 6.018, -9.075], [2.147, 5.772, -8.858], [-2.016, 9.732, -8.815], [2.016, 7.881, -7.696], [-2.037, 3.972, -7.741], [-5.895, 3.995, -7.699], [-5.941, 7.74, -7.568], [-1.933, 7.8, -7.471], [0.071, 7.836, -6.221], [-3.947, 3.952, -6.274], [-3.95, 7.805, -6.202], [0.021, 0.038, -6.256], [-0.081, 3.909, -6.257], [-3.921, 1.96, -4.852], [-3.921, 5.881, -4.852], [-3.921, 9.802, -4.852], [0.0, 1.96, -4.852], [0.0, 5.881, -4.852], [1.96, 5.881, -3.465], [-1.96, 1.96, -3.465], [-1.96, 5.881, -3.465], [-1.96, 9.802, -3.465], [-5.881, 5.881, -3.465], [1.96, 7.841, -2.079], [-1.96, 3.921, -2.079], [-1.96, 7.841, -2.079], [-5.881, 3.921, -2.079], [1.96, 3.921, -2.079], [-3.921, 7.841, -0.693], [0.0, 0.0, -0.693], [0.0, 3.921, -0.693], [0.0, 7.841, -0.693], [-3.921, 3.921, -0.693], [-3.921, 9.802, 0.693], [0.0, 1.96, 0.693], [0.0, 5.881, 0.693], [-3.921, 1.96, 0.693], [-3.921, 5.881, 0.693], [-1.96, 5.881, 2.079], [-1.96, 9.802, 2.079], [-5.881, 5.881, 2.079], [1.96, 5.881, 2.079], [-1.96, 1.96, 2.079], [-1.96, 7.841, 3.465], [-5.881, 3.921, 3.465], [1.96, 3.921, 3.465], [1.96, 7.841, 3.465], [-1.96, 3.921, 3.465], [0.0, 3.921, 4.852], [0.0, 7.841, 4.852], [-3.921, 3.921, 4.852], [-3.921, 7.841, 4.852], [0.0, 0.0, 4.852], [0.003, 5.881, 6.222], [-3.922, 1.944, 6.229], [-3.955, 5.898, 6.254], [-3.931, 9.795, 6.257], [-0.014, 1.971, 6.242], [-1.958, 5.884, 7.588], [-1.976, 1.967, 7.626], [-1.944, 9.803, 7.623], [1.93, 5.891, 7.646], [-5.927, 5.908, 7.667], [-5.857, 3.915, 8.992], [-2.067, 3.956, 8.972], [2.031, 7.846, 9.024], [-1.915, 7.815, 8.996], [1.864, 3.967, 9.088], [-3.839, 11.571, 10.398], [-3.914, 7.801, 10.377], [-3.97, 4.093, 10.449], [0.085, 7.977, 10.4], [-0.22, 3.73, 10.44], [0.189, 1.756, 11.71], [-4.017, 2.112, 11.766], [-3.683, 9.627, 11.821], [-3.951, 6.021, 11.956], [1.894, 4.11, 12.282], [-1.581, 7.495, 12.324], [1.002, 6.571, 12.294], [-0.848, 4.813, 12.443], [-1.829, 1.712, 13.116], [-1.938, 9.984, 13.315], [3.267, 7.194, 13.891], [-4.947, 6.407, 14.165], [0.443, 2.551, 14.191], [-3.677, 8.598, 14.166], [0.743, 8.04, 14.123], [-1.599, 3.653, 14.304], [-5.992, 4.274, 14.2], [-2.661, 5.788, 14.252], [-0.007, 5.641, 14.384], [-3.838, 2.758, 14.343], [-1.426, 8.028, 14.874], [1.99, 4.638, 14.953], [-1.547, 1.509, 15.949], [-7.264, 4.557, 16.237], [-4.652, 10.112, 16.169], [-2.284, 10.239, 16.085], [-6.166, 6.818, 16.401], [-2.708, 3.743, 16.426], [-0.024, 9.235, 16.318], [-1.638, 6.229, 16.417], [0.871, 6.895, 16.29], [-3.719, 7.591, 16.387], [-4.691, 4.864, 16.409], [-0.352, 4.178, 16.617], [-3.984, 2.74, 18.418], [-2.513, 5.289, 18.528], [0.684, 2.06, 18.511], [-1.355, 8.021, 18.198], [2.083, 4.722, 18.266], [3.206, 7.44, 18.293], [-6.092, 3.764, 18.373], [-4.713, 6.324, 18.396], [-1.546, 2.785, 18.392], [-3.361, 9.292, 18.279], [-0.019, 5.953, 18.366], [1.098, 8.406, 18.374], [-0.157, 8.986, 20.473], [-2.818, 3.693, 20.41], [-7.454, 4.24, 20.474], [-1.382, 6.692, 20.382], [-6.01, 7.23, 20.361], [-4.687, 9.694, 20.425], [-2.249, 10.036, 20.561], [-4.979, 4.87, 20.403], [-1.624, 1.56, 20.591], [-3.592, 7.513, 20.295], [-0.37, 4.288, 20.255], [1.059, 6.822, 20.427], [-3.774, 2.743, 22.461], [-2.621, 5.429, 22.315], [0.697, 2.04, 22.324], [-1.274, 7.98, 22.66], [1.865, 4.683, 22.439], [3.336, 7.183, 22.686], [-5.935, 3.827, 22.462], [-4.752, 6.426, 22.428], [-1.289, 3.386, 22.409], [-3.519, 8.787, 22.52], [-0.191, 5.826, 22.459], [1.134, 8.238, 22.551], [-0.032, 9.338, 24.59], [-2.71, 3.933, 24.47], [-7.186, 4.571, 24.479], [-1.562, 6.268, 24.578], [-6.094, 6.915, 24.536], [-4.987, 9.342, 24.532], [-2.317, 10.054, 24.442], [-4.839, 4.766, 24.546], [-1.535, 1.718, 24.322], [-3.667, 7.395, 24.596], [-0.236, 4.258, 24.527], [0.911, 6.909, 24.688]]}}], "notes_on_the_results": {"notes": ["in all of its cells the two crystals have mixed, so the interface isn't abrupt: the barrier there is that of the mixed layer found, and not of the contact's own crystal and face, and the interface energy includes the heat of that reaction, as far as this thin cell and short search let it go", "the search could add or remove atoms at the chemical potentials given, as if from a reservoir, and the interface energy includes what that gained; had the two crystals been their only source, with pure elements left over, the same cells would give −0.20 J/m², or less if those elements reacted in turn"]}, "run_times": ["structure search with the learned potential PET-MAD, 7 runs (105 to 206 atoms): 365 to 1,239 s each on 16 vCPUs (AMD EPYC, Intel Xeon).", "r²SCAN relaxation in our DFT code, 3 runs (105 to 193 atoms): 189 to 579 s each on 16 vCPUs (AMD EPYC).", "r²SCAN single point in our DFT code (105 atoms): 635 s on 16 vCPUs (AMD EPYC).", "r²SCAN single point in our DFT code, 2 runs (188 to 193 atoms): 207 to 251 s each on 60 vCPUs (AMD EPYC, Intel Xeon)."]}